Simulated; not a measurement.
{"formula": "ScNb2Co9", "space_group": "R-3m", "property": "magnetocrystalline anisotropy and orbital moments", "method": {"name": "r²SCAN with spin–orbit coupling, in the projected form, by second variation, summed by tetrahedra, without the spins' canting", "program": "dft", "known_error": "On 20 ferromagnetic metals in our tests, given their measured structures and orders, it had the measured easy direction for 16 and the anisotropy constant within a factor of two for 10, but another order can reverse its sign. r²SCAN has no unique form for spins that can tilt. On 60 random magnets with small cells, in the DFT code but with smearing, older PAW data and coarser k-meshes, the spin–orbit part in its multicollinear form, which we trust less, differed from the projected form's by a median of 21%, and had the other sign for 6."}, "notes": ["The anisotropy field is 2K/M, the magnetic hardness is √(K/μ₀M²), and the bound on the energy product is for a coercivity as large as that field.", "The anisotropy is for 0 K, and includes the dipolar energy. We haven't tested the orbital moments against measurements.", "An element's sites are numbered as they come in the structure.", "The remaining notes are on the crystal's structure and ground state.", "r²SCAN puts the magnetic metals Cr, Fe and Co too low in energy beside many of their compounds, so one that has been made can seem unstable, most of all where that element is among its competing phases.", "r²SCAN can give a metal moments that are too large, or that the real one lacks, and can choose the wrong order."], "structure": {"cell": {"a": 4.764, "c": 23.566}, "sites": [["Sc", "3a", 0, 0, 0], ["Nb", "6c", 0, 0, 0.1436], ["Co", "3b", 0, 0, 0.5], ["Co", "6c", 0, 0, 0.3334], ["Co", "18h", 0.1659, 0.8341, 0.2491]], "relaxed_in": "r²SCAN", "starting_structure": "a calculated one from the Alexandria database"}, "values": {"anisotropy_constant_MJ_per_m3": 3.79, "anisotropy_energy_meV_per_magnetic_atom": 0.41, "easy_axis": "c", "direction_is_clear_of_the_k_point_error": true, "anisotropy_field_T": 8.9, "magnetic_hardness_parameter": 2.04, "bound_on_the_energy_product_kJ_per_m3": 228, "spin_magnetisation_T": 1.07, "orbital_moments_μB": {"spins along c": {"Sc": -0.044, "Nb": 0.01, "Co1": 0.107, "Co2": 0.14, "Co3": 0.09}, "spins along a": {"Sc": -0.021, "Nb": 0.007, "Co1": 0.088, "Co2": 0.078, "Co3": 0.085}}}, "ground_state": {"method": "r²SCAN", "program": "dft", "energy_above_hull_meV_per_atom": 37, "magnetic_order": "ferromagnetic"}, "notes_on_the_results": {"notes": ["Spin–orbit coupling is added to the collinear state by second variation. In r²SCAN the spin moments within atomic spheres are Sc −0.34, Nb 0.04, Co1 1.74, Co2 1.84, Co3 1.74 μB. The magnetic atoms are taken to be those of Co1, Co2 and Co3.", "The easy axis is c. Spins at right angles to it, along a, cost 0.41 meV per magnetic atom more, so K = 3.79 MJ/m³, to within about 0.06 from the k-points and how they are summed.", "In meV per magnetic atom, the energy along a less that along c is made of +0.385 from spin–orbit coupling in second variation with smearing, +0.012 from removing the smearing and +0.010 from the dipolar fields between the atoms (without a sample's shape). Half the change in each element's spin–orbit energy is Sc +0.007, Nb +0.016, Co +0.355. That splits what two elements cause together equally between them, and would add up to the first part if second order were exact.", "Orbital moments are means over a site's atoms, projected on orthogonalised (Löwdin) atomic orbitals, in second variation, and positive where parallel to the atom's spin.", "The dipolar part is summed over the spin density of the run without spin–orbit coupling. It leaves out each atom's field on itself, taking an atom to be all the points that lie nearest to it.", "In its projected form, r²SCAN sees the spin density only along the direction that is being tested, so a tilt of the spins away from that direction has no exchange field. Symmetry lets the spins cant when they lie along some of these directions. The projected form leaves out the energy of that canting, which can exceed the whole anisotropy, and reverse its sign.", "By the DFT code's own check, the state without spin–orbit coupling may be unstable. No lower one was sought, and it could have another anisotropy.", "The finest k-mesh has 2,048 points. The directions' energies are summed on it by tetrahedra, which have no smearing but converge more slowly with the k-mesh. The density, the spin and orbital moments and the elements' shares have a Gaussian smearing of 0.1 eV. The PAW data and the cutoff, of 561 eV, are the defaults of the DFT code."]}, "run_times": {"this_property": ["r²SCAN single point (12 atoms, 256 k-points, spin-polarised): 21 s on 4 vCPUs (AMD EPYC).", "NumPy and SciPy, dipolar sum over the spin density: 4 s on 4 vCPUs (AMD EPYC).", "r²SCAN single point with force-theorem magnetic anisotropy, continued from the converged state (12 atoms, 256 k-points, 2,048-point k-mesh for the non-self-consistent bands, spin-polarised): 3.4 min on 4 vCPUs (AMD EPYC).", "Together these used 15 vCPU-minutes."]}}